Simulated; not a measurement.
{"formula": "Ba8Bi6O21", "space_group": "P-1", "property": "relaxed structure and formation energy", "method": {"name": "r²SCAN", "program": "dft", "known_error": "On oxides and halides in our tests, it missed measured formation enthalpies by 0.07 eV per atom and volumes by 1% on average. Its competing phases and elements may have used any of our builds. Put on one zero, their energies agreed within 0.13 meV per atom in nine of ten, but about one magnetic run in fifty ended in another state."}, "notes": ["The values with spin–orbit coupling rest on a further run, with no atom moved. All the others leave it out. In our tests on four compounds of Pb, formation energies lay 0.12 eV per atom below measured enthalpies on average without the coupling, and 0.03 below with it.", "The hull is built from a list of measured and predicted phases of these elements, in the same method. Most of those were relaxed by a learned potential and then loosely by DFT, which in a few left the potential's cell as it was.", "Without spin–orbit coupling, which lowers free atoms of Tl, Pb, Bi and Po, the cohesive energy is too high.", "The states at the Fermi level are averaged over about 0.1 eV.", "A label such as Ba1 counts that element's sites, in the structure's order.", "The formation energy is relative to bcc Ba, rhombohedral Bi and O₂ molecules.", "Our list of phases has no other structure of this formula, so none was compared."], "caution": "Some of these results are doubtful; see the notes after them.", "values": {"formation_energy_eV_per_atom": -2.058, "energy_above_hull_meV_per_atom": 4, "cohesive_energy_eV_per_atom": 4.62, "band_gap_eV": 0.0, "states_at_fermi_level_per_eV_per_atom": 0.11, "unenhanced_sommerfeld_coefficient_mJ_per_K2_per_mol_of_atoms": 0.26, "density_g_per_cm3": 7.57, "volume_Å3_per_atom": 16.85, "magnetic_order": "none", "formation_energy_with_spin_orbit_eV_per_atom": -1.977, "band_gap_with_spin_orbit_eV": 0.0, "states_at_fermi_level_with_spin_orbit_per_eV_per_atom": 0.11, "dimensions_of_bonding": 3, "is_polar": false, "nearest_neighbours_Å": {"Bi–O": 2.03, "Ba–O": 2.49}, "neighbours": {"Ba1": "11 O at 2.66 to 3.50 Å [1 more O at 3.65 Å]", "Ba2 and Ba8": "12 O at 2.69 to 3.56 Å [distorted BaO₁₂ cuboctahedron]", "Ba3": "11 O (5 at 2.65 to 2.84 and 6 at 3.22 to 3.43 Å) [1 more O at 3.64 Å]", "Ba4": "9 O at 2.73 to 3.45 Å [2 more O at 3.61 to 3.63 Å]", "Ba5": "10 O at 2.71 to 3.39 Å [2 more O at 3.61 to 3.70 Å]", "Ba6": "11 O at 2.78 to 3.39 Å [1 more O at 3.61 Å]", "Ba7": "6 O (2 at 2.49, 3 at 2.51 and 1 at 2.52 Å) [BaO₆ octahedron, angles 81 to 101°]", "Bi1": "6 O (2 at 2.24, 2 at 2.28 and 2 at 2.30 Å) [BiO₆ octahedron]", "Bi2, Bi3, Bi5 and Bi7": "6 O at 2.03 to 2.19 Å [BiO₆ octahedron, angles 86 to 94°]", "Bi4": "6 O at 2.24 to 2.36 Å [BiO₆ octahedron, angles 85 to 95°]", "Bi6": "6 O at 2.21 to 2.28 Å [BiO₆ octahedron, angles 86 to 95°]", "O1, O8, O14 and O19": "2 Bi at 2.14 to 2.32 Å (155 to 165° apart) and 4 Ba (2 at 2.70 to 2.90 and 2 at 3.26 to 3.45 Å)", "O2, O5, O10, O12 and O16": "2 Bi at 2.15 to 2.30 Å (150 to 161° apart) and 3 Ba (2 at 2.66 to 2.93 and 1 at 3.26 to 3.43 Å)", "O3, O4, O6, O13 and O21": "2 Bi at 2.15 to 2.36 Å (164 to 171° apart) and 4 Ba at 2.83 to 3.33 Å", "O7": "2 Bi at 2.13 and 2.29 Å (159° apart) and 3 Ba (1 at 2.72, 1 at 3.01 and 1 at 3.18 Å)", "O9 and O15": "1 Bi at 2.03 Å and 4 Ba (3 at 2.49 to 2.83 and 1 at 3.40 to 3.41 Å)", "O11": "1 Bi at 2.05 Å and 5 Ba (1 at 2.51, 2 at 2.83 to 2.87 and 2 at 3.39 Å)", "O17": "1 Bi at 2.05 Å and 3 Ba (1 at 2.51, 1 at 2.65 and 1 at 2.72 Å)", "O18 and O20": "1 Bi at 2.04 to 2.06 Å and 4 Ba (2 at 2.51 to 2.73 and 2 at 3.09 to 3.28 Å)"}, "shortest_distances_of_other_pairs_Å": {"Ba–Bi": 3.69, "Ba–Ba": 3.77}, "lowest_mixture_of_other_formulas": [{"formula": "BaBiO3", "space_group": "C2/m", "share_of_atoms": 0.571, "formation_energy_eV_per_atom": -1.995, "structure_is_from": "the Materials Project"}, {"formula": "Ba4Bi2O9", "space_group": "P-1", "share_of_atoms": 0.429, "formation_energy_eV_per_atom": -2.152, "structure_is_by_analogy": true}], "energy_above_that_mixture_meV_per_atom": 4}, "structure": {"cell": {"a": 8.786, "b": 10.733, "c": 13.78, "alpha": 97.61, "beta": 90.23, "gamma": 113.46}, "sites": [["Ba", "2i", 0.0429, 0.5684, 0.3618], ["Ba", "2i", 0.1, 0.71, 0.0708], ["Ba", "2i", 0.1748, 0.8571, 0.7904], ["Ba", "2i", 0.2314, -0.011, 0.5026], ["Ba", "2i", 0.329, 0.1493, 0.2082], ["Ba", "2i", 0.394, 0.2855, 0.9303], ["Ba", "2i", 0.4315, 0.8635, 0.2924], ["Ba", "2i", 0.4675, 0.4312, 0.6433], ["Bi", "1a", 0, 0, 0], ["Bi", "1d", 0.5, 0, 0], ["Bi", "2i", 0.0723, 0.1443, 0.7159], ["Bi", "2i", 0.151, 0.2846, 0.4275], ["Bi", "2i", 0.212, 0.4247, 0.1427], ["Bi", "2i", 0.2835, 0.5693, 0.8565], ["Bi", "2i", 0.3562, 0.7088, 0.5786], ["O", "2i", -0.0337, 0.945, 0.6268], ["O", "2i", 0.0269, 0.9451, 0.1532], ["O", "2i", 0.0295, 0.5676, 0.8737], ["O", "2i", 0.114, 0.7108, 0.5579], ["O", "2i", 0.1788, 0.3426, 0.8089], ["O", "2i", 0.1094, 0.2252, 0.0547], ["O", "2i", 0.1403, 0.3249, 0.2689], ["O", "2i", 0.169, 0.2274, 0.5824], ["O", "2i", 0.1371, 0.8275, 0.3156], ["O", "2i", 0.265, 1.0199, 0.9765], ["O", "2i", 0.3069, 0.6106, 0.2312], ["O", "2i", 0.2722, 0.587, 0.6988], ["O", "2i", 0.2784, 0.5189, 0.0115], ["O", "2i", 0.2674, 0.5171, 0.4831], ["O", "2i", 0.285, 0.1199, 0.7449], ["O", "2i", 0.4104, 0.3071, 0.3988], ["O", "2i", 0.4313, 0.8791, 0.683], ["O", "2i", 0.4085, 0.9028, 0.1176], ["O", "2i", 0.3976, 0.7997, 0.9089], ["O", "2i", 0.4473, 0.822, 0.4666], ["O", "2i", 0.4521, 0.4125, 0.1485]], "relaxed_in": "r²SCAN", "before_relaxation": {"source": "a calculated one from the Materials Project", "space_group": "P-1", "cell": {"a": 8.889, "b": 10.81, "c": 14.101, "alpha": 96.98, "beta": 90.52, "gamma": 113.46}, "sites": [["Ba", "2i", 0.033, 0.572, 0.359], ["Ba", "2i", 0.1052, 0.7139, 0.072], ["Ba", "2i", 0.1742, 0.8583, 0.7884], ["Ba", "2i", 0.2453, 0.0012, 0.5019], ["Ba", "2i", 0.3233, 0.1483, 0.2134], ["Ba", "2i", 0.3944, 0.2861, 0.933], ["Ba", "2i", 0.4298, 0.8578, 0.2882], ["Ba", "2i", 0.4649, 0.4344, 0.641], ["Bi", "1a", 0, 0, 0], ["Bi", "1d", 0.5, 0, 0], ["Bi", "2i", 0.0711, 0.1436, 0.7146], ["Bi", "2i", 0.1428, 0.2846, 0.4276], ["Bi", "2i", 0.2089, 0.4232, 0.1419], ["Bi", "2i", 0.2847, 0.571, 0.8574], ["Bi", "2i", 0.3542, 0.7077, 0.576], ["O", "2i", 0.0077, 0.9419, 0.6281], ["O", "2i", 0.0167, 0.9508, 0.1541], ["O", "2i", 0.049, 0.6033, 0.8848], ["O", "2i", 0.0969, 0.6815, 0.5493], ["O", "2i", 0.1336, 0.3458, 0.7991], ["O", "2i", 0.1392, 0.2231, 0.0549], ["O", "2i", 0.1387, 0.3228, 0.2696], ["O", "2i", 0.1562, 0.2325, 0.5805], ["O", "2i", 0.1624, 0.8733, 0.3217], ["O", "2i", 0.2507, 0.9921, 0.9709], ["O", "2i", 0.2637, 0.6111, 0.2226], ["O", "2i", 0.2777, 0.5987, 0.7019], ["O", "2i", 0.2842, 0.5142, 0.0086], ["O", "2i", 0.2897, 0.5077, 0.4906], ["O", "2i", 0.3058, 0.1597, 0.7496], ["O", "2i", 0.3972, 0.2844, 0.3944], ["O", "2i", 0.4091, 0.8899, 0.6654], ["O", "2i", 0.4169, 0.898, 0.1168], ["O", "2i", 0.4315, 0.7993, 0.9093], ["O", "2i", 0.4375, 0.8046, 0.4562], ["O", "2i", 0.4632, 0.4385, 0.1637]]}}, "notes_on_the_results": {"notes": ["DFT reaches this structure both by itself and after a learned potential has taken the relaxation's first steps. No distortion of lower symmetry was looked for, except any that an order of spins or orbitals brings, so the crystal may be unstable against one.", "The crystal's relaxation moved far from the starting structure.", "Through its 6 to 12 O, each Ba shares faces with 3 to 7 Ba and 0 to 7 Bi, edges with 0 to 5 Ba and 0 to 3 Bi, and corners with 0 to 11 Ba and 0 to 6 Bi. Through its 6 O, each Bi shares faces with 4 to 8 Ba, edges with 0 to 3 Ba, and corners with 0 to 3 Ba and 4 to 6 Bi (Bi–O–Bi 150 to 171°).", "No moments survive from a start with parallel spins.", "Its Fermi level lies about 0.3 eV below a gap of about 0.6 eV, with 2 holes between them for every 70 atoms.", "By the formula's charges, its Bi has a partly filled s shell, so in the real crystal those ions may split into two valences and open a gap. In our tests BaBiO₃, SrBiO₃ and BiO₂ were metals with one Bi site, but had gaps in lower forms with two."]}, "run_times": {"relaxation_and_ground_state": ["The learned potential PET-MAD, first guess at the structure, which DFT may not use (70 atoms): 28 s on 4 vCPUs (AMD EPYC).", "r²SCAN single point, 3 runs (70 atoms): from 77 s (24 k-points, light settings) to 2.4 min (12 k-points, spin-polarised) on 4 vCPUs (Intel Xeon 6975P-C), summing to 5.8 min.", "r²SCAN single point (70 atoms, 90 k-points): 5 s on one H100 GPU.", "r²SCAN single point (70 atoms, 24 k-points, spin-polarised, light settings): 64 s on 16 vCPUs (AMD EPYC).", "r²SCAN relaxation, 2 runs (70 atoms): 83 s (18 k-points, 7 steps) and 2.4 min (40 k-points, 11 steps) on 16 vCPUs (AMD EPYC).", "r²SCAN single point with band energies (70 atoms, 48 k-points, bands at 100 k-points): 3.0 min on 16 vCPUs (AMD EPYC).", "r²SCAN single point with density of states (70 atoms, 24 k-points, 192-point k-mesh for the density of states): 2.6 min on 16 vCPUs (AMD EPYC).", "r²SCAN+SOC single point with density of states (70 atoms, 24 k-points, 192-point k-mesh for the density of states): 17 min on 16 vCPUs (AMD EPYC).", "Together these used 7.8 vCPU-hours and 5 s of an H100."]}}